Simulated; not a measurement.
{"material": "Pnma SrHfO₃(101) on P6₃/mmc Ru(10-10)", "what": "A dielectric film's permittivity, and the inverse capacitance of its ideal interface, calculated in r²SCAN+rVV10", "check_against_measurements": "The interface capacitance from this method failed its check against measurements, so it is only an ideal, abrupt interface's and shouldn't be taken for a real device's. On six measured capacitors it did worse than guessing, being about 60 m²/F too low for two of amorphous Al₂O₃, for which sapphire stood in, and from 7 too low to 9 too high for the others. The permittivities were far better than guessing, but also missed the bars that were set beforehand: the static one through a few crystals with soft modes, and the electronic one narrowly.", "cell": {"method": "Both lattices are from r²SCAN+rVV10 in VASP, and the electrode is strained to fit the film. This is the pair's smallest fit, whose faces needn't be those that would grow. The learned potential PET-MAD, with D3's dispersion, relaxed 32 placings and chose the endings and how the two lie. r²SCAN+rVV10 in our DFT code then relaxed the stack to 0.01 eV/Å, within any symmetry that it nearly had, and with the electrode's last 3 Å held where that potential left it. The DFT runs have no spin. It wasn't searched for unstable modes, and nothing tests whether the two would react.", "film": {"bulk_lattice_lengths_A": [5.779, 8.146, 5.761], "atoms": 120, "thickness_between_outer_atoms_A": 22.8, "plane_at_the_interface_before_relaxing": "4 Sr and 4 O"}, "electrode": {"bulk_lattice_lengths_A": [2.699, 2.699, 4.267], "atoms": 60, "thickness_between_outer_atoms_A": 10.3, "plane_at_the_interface_before_relaxing": "6 Ru", "strain_in_the_plane": "+0.6% and −4.4%"}, "shortest_distance_across": "2.09 Å, from the electrode's Ru to the film's O"}, "definitions": "The permittivity is along the film's normal. For a film of thickness t, 1/C per area is t/(ε ε₀) plus this one interface's inverse capacitance, and a capacitor's other interface adds its own. t counts from where the film would begin if all its atoms had the density of its middle, and each Å by which that plane is moved into the film adds 11.29/ε m²/F. A negative value only means that the film acts thinner than t. The added oxide thickness is the same quantity in Å of SiO₂. The electrode's imperfect screening is included. A small part of that, the Fermi level's rise within its bands, was worked out from its levels outside the program. Here t counts from 1.26 Å above the electrode's highest atom. Our DFT code's own output counts t from the input's dielectric_boundary, midway between the two sides, and lacks that small part, so it prints another value.", "with_relaxed_ions": {"method": "r²SCAN+rVV10, on 3×3 k-points with 0.15 eV of Gaussian smearing. A charged sheet over the film draws in 3×10¹² electrons per cm², and the values come from a straight line through the potential's change in the film. The ions relax in its field, at 0 K, with the film free along its normal and in shear but clamped in its plane. Constant forces cancel those that the first relaxation left.", "program": "Our DFT code (PAW, 500 eV)", "known_error": "The permittivity was a median of 4% from measurements at room temperature, on 39 crystals, but four of the five measured above 30 came out 18 to 110% too high. The inverse capacitance failed its check, and in trials on about 40 stacks a thicker film, a tighter relaxation or an electrode's finer k-mesh moved it by up to 0.8 m²/F, but for one that then fell into another structure.", "warnings": ["Some of these results are doubtful; see the notes after them."], "errors_from_the_lines_bend_and_any_leak_alone": {"permittivity": 0.5, "inverse_capacitance_m2_per_F": 0.1}, "static_permittivity": 27.9, "inverse_interface_capacitance_m2_per_F": 0.6, "added_oxide_thickness_A": 0.2, "notes_on_the_results": {"warnings": ["The gate stack's results may be inaccurate because the permittivity varies by 1.9% near the middle of the film. Use a thicker film of one material."]}}, "with_frozen_ions": {"method": "r²SCAN+rVV10, on 3×3 k-points with 0.15 eV of Gaussian smearing. A charged sheet over the film draws in 3×10¹² electrons per cm², and the values come from a straight line through the potential's change in the film. The ions are frozen.", "program": "Our DFT code (PAW, 500 eV)", "known_error": "The permittivity was 5% too high on average, against 36 measured crystals. This inverse capacitance wasn't compared with measurements. A k-mesh twice as fine moved it by up to 0.3 m²/F on ten electrodes. VASP repeated it within 0.5 on five of the six stacks that had a value in both codes.", "errors_from_the_lines_bend_and_any_leak_alone": {"permittivity": 0.01, "inverse_capacitance_m2_per_F": 0.1}, "electronic_permittivity": 4.12, "inverse_interface_capacitance_m2_per_F": -0.6, "added_oxide_thickness_A": -0.2}, "bulk_crystal": {"method": "The dielectric response of the film's bulk crystal in r²SCAN+rVV10, along the film's normal, at 0 K and in a fixed cell", "program": "our DFT code", "known_error": "Against measurements, the electronic value was 5% too high on average (41 crystals). The static one was a median of 5% off (43), but up to 60% too high where a mode is soft, and over three times too high in rutile.", "pressure_at_this_lattice_GPa": -0.3, "static_permittivity": 27.9, "electronic_permittivity": 4.11}, "structure": {"about": "As relaxed above. The first 120 atoms are the film's.", "cell_in_the_plane_A": [[8.146, 0.0], [0.0, 8.16]], "symbols": "O O O O Hf Hf Hf Hf O O O O Sr Sr O O O O Sr Sr O O O O Hf Hf Hf Hf O O O O Sr Sr O O O O Sr Sr O O O O Hf Hf Hf Hf O O O O Sr Sr O O O O Sr Sr O O O O Hf Hf Hf Hf O O O O Sr Sr O O O O Sr Sr O O O O Hf Hf Hf Hf O O O O Sr Sr O O O O Sr Sr O O O O Hf Hf Hf Hf O O O O Sr Sr O O O O Sr Sr Ru Ru Ru Ru Ru Ru Ru Ru Ru Ru Ru Ru Ru Ru Ru Ru Ru Ru Ru Ru Ru Ru Ru Ru Ru Ru Ru Ru Ru Ru Ru Ru Ru Ru Ru Ru Ru Ru Ru Ru Ru Ru Ru Ru Ru Ru Ru Ru Ru Ru Ru Ru Ru Ru Ru Ru Ru Ru Ru Ru", "positions_A": "6.11 8.05 41.10; 4.04 1.98 40.84; 0.04 1.98 40.84; 2.04 4.13 40.99; 8.08 8.12 40.68; 0.04 4.00 40.66; 4.04 4.00 40.66; 4.14 8.12 40.68; 6.11 4.01 40.47; 4.11 6.06 40.46; 8.11 6.06 40.46; 2.04 8.05 40.53; 2.04 1.91 38.95; 2.04 6.04 38.90; 4.42 0.15 38.75; 7.80 0.15 38.75; 3.76 3.78 38.73; 0.31 3.78 38.73; 6.11 6.11 38.82; 6.11 2.10 38.77; 6.11 4.22 37.08; 3.78 6.06 36.94; 0.30 6.06 36.94; 2.04 0.27 36.99; 8.14 4.04 36.68; 8.14 8.10 36.69; 4.08 8.10 36.69; 4.08 4.04 36.68; 6.11 7.79 36.43; 4.34 1.98 36.45; 7.88 1.98 36.45; 2.04 3.81 36.33; 2.04 5.99 34.81; 2.04 1.86 34.77; 4.40 4.29 34.66; 3.75 7.86 34.67; 0.32 7.86 34.67; 7.82 4.29 34.66; 6.11 2.11 34.61; 6.11 6.16 34.53; 6.11 0.18 32.98; 3.77 2.00 32.90; 0.30 2.00 32.90; 2.04 4.38 32.86; 0.00 8.12 32.62; 0.00 4.04 32.63; 4.08 4.04 32.63; 4.07 8.12 32.62; 6.11 3.69 32.39; 4.37 6.08 32.37; 7.85 6.08 32.37; 2.04 7.90 32.27; 2.04 1.92 30.72; 2.04 5.95 30.68; 4.38 0.23 30.59; 3.77 3.78 30.59; 0.31 3.78 30.59; 7.84 0.23 30.59; 6.11 6.22 30.51; 6.11 2.09 30.46; 6.11 4.28 28.89; 3.77 6.10 28.82; 0.30 6.10 28.82; 2.04 0.32 28.78; 0.01 4.06 28.55; 0.00 8.13 28.55; 4.07 8.13 28.55; 4.07 4.06 28.55; 6.11 7.79 28.32; 4.37 2.02 28.29; 7.85 2.02 28.29; 2.04 3.83 28.21; 2.04 6.01 26.62; 2.04 1.88 26.59; 4.35 4.33 26.52; 3.77 7.88 26.51; 0.31 7.88 26.51; 7.87 4.33 26.52; 6.11 2.14 26.45; 6.11 6.19 26.38; 6.11 0.24 24.82; 3.75 2.03 24.70; 0.33 2.03 24.70; 2.04 4.42 24.62; 0.00 8.15 24.46; -0.01 4.07 24.48; 4.09 4.07 24.48; 4.07 8.15 24.46; 6.11 3.69 24.32; 4.41 6.11 24.23; 7.82 6.11 24.23; 2.04 7.90 24.11; 2.04 2.03 22.56; 2.04 6.00 22.48; 4.42 0.20 22.43; 3.92 3.85 22.43; 0.16 3.85 22.43; 7.81 0.20 22.43; 6.11 6.21 22.34; 6.11 2.10 22.35; 6.11 4.37 20.49; 3.79 6.11 20.59; 0.29 6.11 20.59; 2.04 0.32 20.73; 0.02 4.05 20.37; 0.02 8.15 20.38; 4.06 8.15 20.38; 4.06 4.05 20.37; 6.11 7.85 20.10; 4.39 2.03 20.21; 7.84 2.03 20.21; 2.04 3.77 20.34; 2.04 6.05 18.55; 2.04 1.95 18.56; 4.03 4.23 18.31; 3.68 8.07 18.35; 0.40 8.07 18.35; 0.05 4.23 18.31; 6.11 1.95 18.43; 6.11 6.01 18.42; 4.75 2.00 6.00; 3.40 4.04 6.71; 3.40 2.00 8.26; 2.04 4.04 9.05; 4.75 2.00 10.64; 3.39 4.04 11.43; 3.37 2.00 13.02; 2.04 4.04 13.83; 4.71 1.99 15.33; 3.48 4.05 16.28; 4.75 6.08 6.00; 3.40 8.12 6.71; 3.40 6.08 8.26; 2.04 8.12 9.05; 4.75 6.08 10.64; 3.39 8.12 11.44; 3.38 6.08 13.02; 2.04 8.12 13.85; 4.72 6.09 15.32; 3.48 8.11 16.28; 7.47 2.00 6.00; 6.11 4.04 6.71; 6.11 2.00 8.26; 4.75 4.04 9.06; 7.47 2.00 10.64; 6.11 4.04 11.43; 6.11 2.00 13.02; 4.74 4.04 13.78; 7.51 1.99 15.33; 6.11 4.03 15.97; 7.47 6.08 6.00; 6.11 8.12 6.71; 6.11 6.08 8.26; 4.75 8.12 9.06; 7.47 6.08 10.64; 6.11 8.12 11.43; 6.11 6.08 13.02; 4.74 8.12 13.76; 7.50 6.09 15.32; 6.11 8.11 15.98; 2.04 2.00 6.00; 0.68 4.04 6.71; 0.68 2.00 8.26; 7.47 4.04 9.06; 2.04 2.00 10.63; 0.68 4.04 11.43; 0.70 2.00 13.02; 7.49 4.04 13.78; 2.04 2.02 15.37; 0.60 4.05 16.28; 2.04 6.08 6.00; 0.68 8.12 6.71; 0.68 6.08 8.26; 7.47 8.12 9.06; 2.04 6.08 10.63; 0.68 8.12 11.44; 0.70 6.08 13.02; 7.49 8.12 13.76; 2.04 6.07 15.37; 0.60 8.11 16.28"}, "run_times": ["structure search with the learned potential PET-MAD and D3 (180 atoms): 299 s on 16 vCPUs (Intel Xeon).", "r²SCAN+rVV10 relaxation of the stack in our DFT code (180 atoms): 616 s on 16 vCPUs (AMD EPYC).", "r²SCAN+rVV10 gating of the stack with frozen ions in our DFT code (180 atoms): 623 s on 32 vCPUs (AMD EPYC).", "r²SCAN+rVV10 gating of the stack with relaxed ions in our DFT code (180 atoms): 3,780 s on 60 vCPUs (Intel Xeon).", "r²SCAN+rVV10 dielectric response of the bulk crystal in our DFT code (20 atoms): 150 s on 16 vCPUs (AMD EPYC)."]}